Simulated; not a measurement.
{"formula": "Li3AlSb2", "space_group": "Ibam", "property": "spin–orbit splittings at the band edges", "method": {"name": "r²SCAN with spin–orbit coupling", "program": "dft", "known_error": "In our tests on 11 semiconductors with no atom heavier than tellurium, r²SCAN's split-off energies were typically 5% under the measured ones (in Carrier and Wei, arXiv:cond-mat/0403409), while its gaps are usually too narrow, and its spin splittings have had only one test against measurement (Sakano et al., arXiv:1205.3005)."}, "notes": ["The bands, and so the gap, were made self-consistent with spin–orbit coupling, with no atom moved.", "The crystal has an inversion, which with time reversal keeps every level twofold, so no band's spins are split.", "Coordinates of k are in the reciprocal axes of the conventional cell.", "The remaining notes are on the crystal's structure and ground state.", "With spin–orbit coupling a gap in r²SCAN is usually too narrow, so it needn't be nearer the real one than the gap without."], "caution": "Some of these results are doubtful; see the notes after them.", "structure": {"cell": {"a": 5.871, "b": 13.9, "c": 6.467}, "sites": [["Li", "4a", 0, 0, 0.25], ["Li", "8j", 0.2392, 0.1755, 0], ["Al", "4b", 0.5, 0, 0.25], ["Sb", "8j", 0.2355, 0.3794, 0]], "relaxed_in": "r²SCAN", "starting_structure": "a calculated one, made by putting other elements into a structure from the Materials Project or the Crystallography Open Database and relaxing it with the learned potential PET-OMat"}, "values": {"r²SCAN_gap_without_the_coupling_eV": 0.4, "r²SCAN_gap_with_the_coupling_eV": 0.27, "valence_top_at": "Γ", "conduction_bottom_at": "zone-boundary point k = (0, 1, 0)", "valence_spin_splitting_meV": 0, "valence_spin_splitting_coefficient_α_eV_Å": 0, "conduction_spin_splitting_meV": 0, "conduction_spin_splitting_coefficient_α_eV_Å": 0}, "ground_state": {"method": "r²SCAN", "program": "dft", "energy_above_hull_meV_per_atom": 36, "magnetic_order": "none"}, "notes_on_the_results": {"notes": ["Without the coupling, the valence edge at Γ has three levels within 355 meV. With it, the second pair of levels there lies 221 meV lower than the first, and the third 779 meV lower. The closest fit to one threefold level has a split-off energy of 621 meV. That doesn't count as a value, since levels so far apart may be unrelated, and fit by chance.", "Without the coupling, the conduction edge isn't a threefold level that lies clear of the other bands, so it gets no split-off energy.", "The remaining notes are on the crystal's structure and ground state.", "The crystal lies 36 meV per atom above another structure of this formula, one from our own calculations in space group I-42d.", "In r²SCAN, a gap as narrow as this crystal's is often half the real one, or less."]}, "run_times": {"this_property": ["r²SCAN+SOC single point with band energies (12 atoms, 72 k-points, with a search for the band edges over many further k-points): 15 s on 16 vCPUs (Intel Xeon)."]}}